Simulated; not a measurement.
{"material": "amorphous Sc₂Sn₂O₇ on Si", "family": "amorphous insulators on silicon, germanium and other cubic channels", "design": {"channel": "Si", "host": "Sc", "guest": "Sn", "share": 0.5, "nitrogen": 0}, "what": "one periodic stack of amorphous Sc₂Sn₂O₇ and Si(001), with two interfaces", "formula": "Sc22Sn22O93Si88", "method": "A stack is periodic, with two abrupt interfaces on Si(001), and has no native oxide, interlayer, hydrogen or fixed charge. The insulator has just enough extra anions to take the electrons of the faces' cut bonds. The insulator was melted and quenched between the faces by the learned potential PET-MAD, with every mass set to 25 u, under restraints that keep the channel whole, its back bonds free of anions, the anions apart and the film unpolarised. Then r²SCAN relaxed it for up to about eight steps at one k-point, with the channel's inner planes held, and lined up the two sides by the potentials at their atoms. The insulator's edges are medians over 6 cells of the glass alone, which PET-MAD quenched and r²SCAN relaxed. They are from PBE0 with 1/ε∞ of exact exchange, in one snapshot of PET-MAD's zero-point and 300 K vibrations. The channel's edges are HSE06's at r²SCAN's lattice, with the valence edge raised as spin–orbit coupling raises r²SCAN's. The code is our DFT code, but for the channel's lattice and spin–orbit shift and the glass's ε∞, which are VASP's.", "check_against_measurements": {"summary": "This method failed its check, against internal photoemission from one group on 12 channels and photoemission from seven groups on silicon. Between channels, a change in the insulator's conduction edge over the channel's valence edge was 0.68 eV off (root mean square), where 0.5 was allowed and predicting no change gives 0.70. A change of insulator was 0.69 eV off for electrons, against 0.64, and 0.87 for holes, against 0.92. Without silica, both were about twice as far off as predicting no change. Against internal photoemission, the conduction edges of insulators other than silica lay 0.5 eV too low on silicon, on average, and 0.5 eV too high on germanium. Barriers for holes were 0.7 eV too high on average, and Al₂O₃'s and HfO₂'s on silicon 0.9 to 2.3 eV too high. Nine of the alloy channels weren't compared, SiGe among them. The channel's gap, which the barrier for electrons subtracts, is unchecked, as are the density, the permittivity and the bonds.", "properties": {}}, "caveats": ["The potential feels no long-range field, and it sets where the ions near the interface end up, and so the interface's dipole. Melting eight pairs again in r²SCAN moved their mean barriers by up to 0.7 eV, and the standard errors leave that out.", "A stack has a gap if r²SCAN gives it over 0.3 eV at its one k-point. The others are averaged in, and the mean is unsound if they are the majority.", "By our own rule, a cell is partly crystallised if its cations' strongest Bragg peak is over half a perfect crystal's. Glassy ones have 0.15 to 0.4 of it, and some lie between.", "The hybrid's gaps of these glasses can miss those of real films by about 2 eV either way. Silica's is 9.9 eV against a measured 8.9 (Afanas'ev and Stesmans, 2000)."], "against_photoemission": "This very pair wasn't compared. In the check's LaScO₃ on Si, the insulator's conduction edge over the channel's valence edge is 0.18 eV below one group's measured value, and the barrier for holes is within 0.1 eV of what follows from that group's gap of the insulator. In the check's Sc₂O₃ on Si, the insulator's conduction edge over the channel's valence edge is 0.33 eV below one group's measured value, and the barrier for holes is 0.51 eV above what follows from that group's gap of the insulator. This design may miss by another amount.", "this_stack": {"electron_barrier_ev": 0.135, "hole_barrier_ev": 2.966, "r2scan_gap_at_one_k_point_ev": 0.452}, "mean_of_all_stacks": {"electron_barrier_ev": null, "hole_barrier_ev": null, "percent_with_a_gap": 40.0}, "partly_crystallised": false, "strongest_bragg_peak_of_the_cations": 0.235, "mean_atom_of_the_channel_faces": {"bonds_to_insulator_anions": 2.188, "bonds_to_insulator_cations": 0.0, "bonds_along_the_face": 0.0, "share_with_under_four_bonds": 0.0}, "largest_force_left_ev_angstrom": 0.504, "quench_ps": 13.8, "structure_from_learned_potential": {"lattice_angstrom": [[10.88, 0.0, 0.0], [0.0, 10.88, 0.0], [0.0, 0.0, 30.758]], "sites_fractional": [["Si", 0.0428, 0.0326, 0.4505], ["Si", 0.2999, 0.3827, 0.461], ["Si", 0.0203, 0.516, 0.449], ["Si", 0.2217, 0.7232, 0.4408], ["Si", 0.5094, 0.0296, 0.4404], ["Si", 0.7301, 0.2269, 0.4396], ["Si", 0.5522, 0.4998, 0.4522], ["Si", 0.7202, 0.7405, 0.4408], ["Si", 0.141, 0.3763, 0.4039], ["Si", 0.3713, 0.1264, 0.3939], ["Si", 0.1234, 0.8796, 0.4015], ["Si", 0.354, 0.6136, 0.3957], ["Si", 0.6365, 0.3755, 0.3966], ["Si", 0.8885, 0.123, 0.4028], ["Si", 0.618, 0.8824, 0.3973], ["Si", 0.8754, 0.6245, 0.4024], ["Si", 0.0065, 0.2519, 0.3576], ["Si", 0.2472, 0.9976, 0.3537], ["Si", 0.998, 0.752, 0.3565], ["Si", 0.2418, 0.4914, 0.3508], ["Si", 0.4996, 0.2546, 0.354], ["Si", 0.7556, 0.003, 0.3554], ["Si", 0.4959, 0.7466, 0.3554], ["Si", 0.7564, 0.505, 0.3538], ["Si", 0.125, 0.125, 0.3095], ["Si", 0.375, 0.375, 0.3095], ["Si", 0.125, 0.625, 0.3095], ["Si", 0.375, 0.875, 0.3095], ["Si", 0.625, 0.125, 0.3095], ["Si", 0.875, 0.375, 0.3095], ["Si", 0.625, 0.625, 0.3095], ["Si", 0.875, 0.875, 0.3095], ["Si", 0.0, 0.0, 0.2653], ["Si", 0.25, 0.25, 0.2653], ["Si", 0.0, 0.5, 0.2653], ["Si", 0.25, 0.75, 0.2653], ["Si", 0.5, 0.0, 0.2653], ["Si", 0.75, 0.25, 0.2653], ["Si", 0.5, 0.5, 0.2653], ["Si", 0.75, 0.75, 0.2653], ["Si", 0.125, 0.375, 0.2211], ["Si", 0.375, 0.125, 0.2211], ["Si", 0.125, 0.875, 0.2211], ["Si", 0.375, 0.625, 0.2211], ["Si", 0.625, 0.375, 0.2211], ["Si", 0.875, 0.125, 0.2211], ["Si", 0.625, 0.875, 0.2211], ["Si", 0.875, 0.625, 0.2211], ["Si", 0.0, 0.25, 0.1769], ["Si", 0.25, 0.0, 0.1769], ["Si", 0.0, 0.75, 0.1769], ["Si", 0.25, 0.5, 0.1769], ["Si", 0.5, 0.25, 0.1769], ["Si", 0.75, 0.0, 0.1769], ["Si", 0.5, 0.75, 0.1769], ["Si", 0.75, 0.5, 0.1769], ["Si", 0.125, 0.125, 0.1326], ["Si", 0.375, 0.375, 0.1326], ["Si", 0.125, 0.625, 0.1326], ["Si", 0.375, 0.875, 0.1326], ["Si", 0.625, 0.125, 0.1326], ["Si", 0.875, 0.375, 0.1326], ["Si", 0.625, 0.625, 0.1326], ["Si", 0.875, 0.875, 0.1326], ["Si", 0.0023, 0.9936, 0.0876], ["Si", 0.2544, 0.2475, 0.088], ["Si", 0.997, 0.5002, 0.0891], ["Si", 0.2549, 0.749, 0.091], ["Si", 0.5036, 1.0, 0.0854], ["Si", 0.7499, 0.2449, 0.0877], ["Si", 0.4992, 0.4991, 0.0887], ["Si", 0.749, 0.7502, 0.0887], ["Si", 0.1219, 0.3751, 0.0475], ["Si", 0.3823, 0.1275, 0.04], ["Si", 0.1445, 0.8713, 0.0438], ["Si", 0.371, 0.6256, 0.0457], ["Si", 0.6198, 0.3666, 0.0454], ["Si", 0.8718, 0.1151, 0.0443], ["Si", 0.6335, 0.8746, 0.0414], ["Si", 0.8588, 0.6098, 0.0456], ["Si", 0.0129, 0.2319, 0.0058], ["Si", 0.2288, 0.0273, 0.9994], ["Si", 0.9635, 0.7246, 0.9959], ["Si", 0.2597, 0.4825, 0.0031], ["Si", 0.4791, 0.2829, 0.9951], ["Si", 0.7926, 0.9637, 0.9939], ["Si", 0.5154, 0.7296, 0.0028], ["Si", 0.7133, 0.5081, 0.9999], ["O", 0.7344, 0.4799, 0.8694], ["O", 0.3278, 0.7494, 0.4769], ["O", 0.752, 0.4673, 0.9517], ["O", 0.4673, 0.7935, 0.9593], ["Sn", 0.1916, 0.5213, 0.7052], ["Sc", 0.6779, 0.3331, 0.902], ["Sc", 0.3682, 0.3176, 0.8903], ["Sc", 0.5092, 0.3316, 0.5426], ["O", 0.0181, 0.0622, 0.9015], ["O", 0.6005, 0.6052, 0.5976], ["O", 0.2491, 0.9467, 0.5379], ["Sn", 0.3823, 0.9001, 0.6767], ["Sn", 0.688, 0.4469, 0.6287], ["O", 0.5167, 0.4601, 0.6623], ["O", 0.1821, 0.479, 0.7698], ["O", 0.4008, 0.4981, 0.4359], ["Sn", 0.3657, 0.4882, 0.7933], ["Sc", 0.5975, 0.0036, 0.5428], ["O", 0.6106, 0.1376, 0.4437], ["O", 0.2112, 0.5203, 0.9562], ["O", 0.2752, 0.4351, 0.8499], ["O", 0.5342, 0.1592, 0.5694], ["O", 0.7551, 0.3052, 0.7862], ["O", 0.1133, 0.1593, 0.6368], ["O", 0.8937, 0.9998, 0.8224], ["Sn", 0.9964, 0.2666, 0.9005], ["O", 0.559, 0.4911, 0.7858], ["O", 0.5571, 0.0903, 0.8028], ["O", 0.7549, 0.6878, 0.8179], ["O", 0.3596, 0.6694, 0.8014], ["Sc", 0.5641, 0.2727, 0.7937], ["O", 0.5494, 0.49, 0.5047], ["O", 0.2593, 0.1674, 0.5661], ["O", 0.9016, 0.8599, 0.994], ["O", 0.1572, 0.021, 0.7305], ["O", 0.7076, 0.2711, 0.647], ["O", 0.9314, 0.2721, 0.6811], ["O", 0.2397, 0.8863, 0.6285], ["O", 0.4946, 0.8352, 0.8469], ["Sn", 0.4239, 0.5721, 0.62], ["O", 0.9522, 0.9584, 0.682], ["O", 0.0167, 0.4564, 0.8904], ["Sc", 0.2735, 0.2753, 0.6195], ["O", 0.8814, 0.1148, 0.7442], ["O", 0.1062, 0.6275, 0.8444], ["O", 0.7779, 0.7658, 0.5828], ["O", 0.9279, 0.5302, 0.7993], ["Sn", 0.6536, 0.844, 0.8042], ["O", 0.3881, 0.28, 0.4851], ["O", 0.1709, 0.7282, 0.6991], ["O", 0.74, 0.7826, 0.4901], ["O", 0.1021, 0.7547, 0.0119], ["O", 0.4599, 0.003, 0.4908], ["Sn", 0.5971, 0.1235, 0.6344], ["O", 0.7416, 0.5381, 0.6832], ["O", 0.1174, 0.127, 0.9975], ["O", 0.6991, 0.9207, 0.8643], ["Sc", 0.1544, 0.7234, 0.6297], ["O", 0.1609, 0.1157, 0.4644], ["O", 0.2355, 0.7413, 0.9027], ["O", 0.9134, 0.2278, 0.5645], ["O", 0.8075, 0.5676, 0.5319], ["O", 0.4975, 0.0188, 0.9101], ["Sn", 0.4232, 0.3275, 0.7055], ["O", 0.6024, 0.6403, 0.4482], ["O", 0.9629, 0.7245, 0.6378], ["O", 0.2583, 0.9856, 0.9506], ["Sn", 0.4516, 0.0235, 0.8477], ["Sc", 0.616, 0.7967, 0.6223], ["Sc", 0.6546, 0.6628, 0.5296], ["O", 0.3777, 0.524, 0.7248], ["Sc", 0.7614, 0.2388, 0.7132], ["O", 0.9486, 0.2846, 0.9631], ["O", 0.9795, 0.9849, 0.4945], ["O", 0.4303, 0.2025, 0.6547], ["Sc", 0.2982, 0.1115, 0.5062], ["O", 0.9686, 0.6491, 0.9503], ["O", 0.9162, 0.7813, 0.7434], ["Sn", 0.8714, 0.9507, 0.8841], ["Sn", 0.089, 0.8568, 0.7348], ["O", 0.667, 0.3762, 0.5686], ["O", 0.5881, 0.2851, 0.7264], ["O", 0.2724, 0.9466, 0.8499], ["O", 0.9261, 0.773, 0.8774], ["O", 0.379, 0.4146, 0.5836], ["O", 0.8762, 0.4604, 0.6063], ["O", 0.6947, 0.7283, 0.9256], ["O", 0.5244, 0.2826, 0.9452], ["Sn", 0.5604, 0.6106, 0.7213], ["Sc", 0.9459, 0.7162, 0.8128], ["O", 0.5372, 0.8156, 0.5511], ["O", 0.9767, 0.4421, 0.4912], ["Sn", 0.082, 0.4482, 0.8237], ["Sc", 0.1661, 0.0209, 0.5926], ["Sc", 0.8098, 0.6174, 0.9045], ["O", 0.1273, 0.3828, 0.5966], ["O", 0.3354, 0.1611, 0.8621], ["Sc", 0.2057, 0.5077, 0.5584], ["O", 0.1091, 0.6374, 0.4595], ["Sc", 0.8892, 0.6456, 0.6934], ["Sc", 0.8674, 0.8928, 0.6275], ["O", 0.1113, 0.8111, 0.7964], ["O", 0.0843, 0.6481, 0.5691], ["Sn", 0.8787, 0.0531, 0.5433], ["O", 0.7407, 0.8213, 0.6714], ["O", 0.8218, 0.227, 0.88], ["O", 0.5122, 0.9559, 0.6284], ["O", 0.1799, 0.245, 0.9135], ["Sn", 0.2497, 0.7636, 0.8384], ["O", 0.3865, 0.3107, 0.7714], ["O", 0.2479, 0.3469, 0.684], ["O", 0.9912, 0.9672, 0.5846], ["O", 0.6023, 0.6087, 0.9973], ["Sn", 0.2036, 0.0645, 0.8961], ["Sc", 0.8339, 0.3819, 0.5303], ["Sn", 0.9811, 0.301, 0.6208], ["O", 0.6894, 0.0701, 0.691], ["Sc", 0.0335, 0.1187, 0.6993], ["Sn", 0.36, 0.8091, 0.5352], ["O", 0.4652, 0.7262, 0.6558], ["Sc", 0.741, 0.4998, 0.8074], ["O", 0.5329, 0.3216, 0.8598], ["O", 0.2483, 0.5685, 0.6425], ["O", 0.0295, 0.2711, 0.8312], ["Sn", 0.5764, 0.8562, 0.9107], ["Sn", 0.1162, 0.6086, 0.9115], ["O", 0.2389, 0.4583, 0.4995], ["O", 0.7333, 0.0481, 0.5081], ["Sc", 0.7957, 0.948, 0.7202], ["O", 0.0155, 0.5244, 0.694], ["O", 0.7716, 0.9897, 0.9427], ["O", 0.3615, 0.3756, 0.9932], ["O", 0.7363, 0.0113, 0.5964], ["O", 0.7498, 0.2947, 0.4852], ["Sc", 0.8764, 0.1763, 0.81], ["O", 0.3239, 0.6643, 0.5721], ["Sn", 0.908, 0.6347, 0.5802]]}, "structure_after_r2scan": {"lattice_angstrom": [[10.88, 0.0, 0.0], [0.0, 10.88, 0.0], [0.0, 0.0, 30.758]], "sites_fractional": [["Si", 0.0461, 0.045, 0.4488], ["Si", 0.2991, 0.3888, 0.4593], ["Si", 0.0188, 0.5222, 0.4483], ["Si", 0.2227, 0.7248, 0.4408], ["Si", 0.5138, 0.0313, 0.4425], ["Si", 0.7352, 0.2267, 0.4412], ["Si", 0.5522, 0.5005, 0.4483], ["Si", 0.7096, 0.7352, 0.4366], ["Si", 0.1375, 0.3806, 0.4031], ["Si", 0.375, 0.1187, 0.3936], ["Si", 0.1215, 0.8811, 0.4032], ["Si", 0.3517, 0.6191, 0.3942], ["Si", 0.64, 0.3698, 0.3969], ["Si", 0.8895, 0.1259, 0.4024], ["Si", 0.6152, 0.8875, 0.3952], ["Si", 0.8741, 0.6267, 0.4009], ["Si", 0.0061, 0.2537, 0.3568], ["Si", 0.2442, 0.995, 0.3541], ["Si", 0.9996, 0.753, 0.3563], ["Si", 0.2418, 0.4925, 0.3503], ["Si", 0.4998, 0.2542, 0.3546], ["Si", 0.7566, 0.0058, 0.355], ["Si", 0.4943, 0.7477, 0.3546], ["Si", 0.7552, 0.5033, 0.3537], ["Si", 0.125, 0.125, 0.3095], ["Si", 0.375, 0.375, 0.3095], ["Si", 0.125, 0.625, 0.3095], ["Si", 0.375, 0.875, 0.3095], ["Si", 0.625, 0.125, 0.3095], ["Si", 0.875, 0.375, 0.3095], ["Si", 0.625, 0.625, 0.3095], ["Si", 0.875, 0.875, 0.3095], ["Si", 0.0, 0.0, 0.2653], ["Si", 0.25, 0.25, 0.2653], ["Si", 0.0, 0.5, 0.2653], ["Si", 0.25, 0.75, 0.2653], ["Si", 0.5, 0.0, 0.2653], ["Si", 0.75, 0.25, 0.2653], ["Si", 0.5, 0.5, 0.2653], ["Si", 0.75, 0.75, 0.2653], ["Si", 0.125, 0.375, 0.2211], ["Si", 0.375, 0.125, 0.2211], ["Si", 0.125, 0.875, 0.2211], ["Si", 0.375, 0.625, 0.2211], ["Si", 0.625, 0.375, 0.2211], ["Si", 0.875, 0.125, 0.2211], ["Si", 0.625, 0.875, 0.2211], ["Si", 0.875, 0.625, 0.2211], ["Si", 0.0, 0.25, 0.1769], ["Si", 0.25, 0.0, 0.1769], ["Si", 0.0, 0.75, 0.1769], ["Si", 0.25, 0.5, 0.1769], ["Si", 0.5, 0.25, 0.1769], ["Si", 0.75, 0.0, 0.1769], ["Si", 0.5, 0.75, 0.1769], ["Si", 0.75, 0.5, 0.1769], ["Si", 0.125, 0.125, 0.1326], ["Si", 0.375, 0.375, 0.1326], ["Si", 0.125, 0.625, 0.1326], ["Si", 0.375, 0.875, 0.1326], ["Si", 0.625, 0.125, 0.1326], ["Si", 0.875, 0.375, 0.1326], ["Si", 0.625, 0.625, 0.1326], ["Si", 0.875, 0.875, 0.1326], ["Si", 0.0025, 0.9927, 0.0876], ["Si", 0.2554, 0.2478, 0.0871], ["Si", 0.9992, 0.4999, 0.0882], ["Si", 0.2558, 0.7474, 0.0906], ["Si", 0.5032, 0.0007, 0.0854], ["Si", 0.7493, 0.2455, 0.0878], ["Si", 0.4993, 0.4983, 0.0884], ["Si", 0.7527, 0.748, 0.0892], ["Si", 0.1242, 0.3752, 0.0455], ["Si", 0.3838, 0.1283, 0.0381], ["Si", 0.1468, 0.8746, 0.0446], ["Si", 0.3691, 0.6212, 0.0444], ["Si", 0.6222, 0.3685, 0.0445], ["Si", 0.872, 0.1165, 0.0444], ["Si", 0.6334, 0.8712, 0.0434], ["Si", 0.8645, 0.6138, 0.0441], ["Si", 0.0116, 0.2324, 0.0055], ["Si", 0.226, 0.0291, 0.9996], ["Si", 0.9697, 0.7325, 0.9948], ["Si", 0.2636, 0.4775, 0.9999], ["Si", 0.4842, 0.2822, 0.9945], ["Si", 0.7898, 0.9627, 0.9977], ["Si", 0.5175, 0.7262, 0.0049], ["Si", 0.7171, 0.5107, 0.0001], ["O", 0.7346, 0.4979, 0.8677], ["O", 0.3264, 0.7489, 0.4781], ["O", 0.7559, 0.4715, 0.9508], ["O", 0.4747, 0.7979, 0.9618], ["Sn", 0.1871, 0.526, 0.7049], ["Sc", 0.6722, 0.35, 0.9017], ["Sc", 0.3625, 0.3296, 0.895], ["Sc", 0.5094, 0.3421, 0.5421], ["O", 0.0068, 0.0679, 0.8993], ["O", 0.5934, 0.6127, 0.5994], ["O", 0.244, 0.9535, 0.5349], ["Sn", 0.3783, 0.9171, 0.6732], ["Sn", 0.6827, 0.4583, 0.6303], ["O", 0.5068, 0.453, 0.6577], ["O", 0.1741, 0.4747, 0.769], ["O", 0.4001, 0.4982, 0.4338], ["Sn", 0.3535, 0.4799, 0.7945], ["Sc", 0.5923, 0.0049, 0.5479], ["O", 0.6145, 0.1386, 0.4455], ["O", 0.2175, 0.515, 0.9517], ["O", 0.2646, 0.4382, 0.8508], ["O", 0.5343, 0.1724, 0.5692], ["O", 0.7511, 0.3181, 0.7855], ["O", 0.1104, 0.1695, 0.635], ["O", 0.8777, 0.0077, 0.8206], ["Sn", 0.987, 0.2777, 0.9009], ["O", 0.5516, 0.5015, 0.7845], ["O", 0.5578, 0.1048, 0.8087], ["O", 0.7505, 0.703, 0.8048], ["O", 0.3583, 0.6631, 0.7957], ["Sc", 0.5609, 0.2817, 0.7949], ["O", 0.5594, 0.5021, 0.5007], ["O", 0.2559, 0.1754, 0.5636], ["O", 0.9037, 0.8661, 0.9904], ["O", 0.1629, 0.03, 0.7277], ["O", 0.7091, 0.2835, 0.6471], ["O", 0.9329, 0.2863, 0.6815], ["O", 0.2378, 0.8989, 0.6249], ["O", 0.4718, 0.8527, 0.831], ["Sn", 0.4173, 0.5786, 0.6216], ["O", 0.9512, 0.9784, 0.6804], ["O", 0.0099, 0.4683, 0.8901], ["Sc", 0.2716, 0.2815, 0.6177], ["O", 0.884, 0.1302, 0.7445], ["O", 0.1079, 0.6379, 0.8434], ["O", 0.7697, 0.7758, 0.5851], ["O", 0.9255, 0.5419, 0.798], ["Sn", 0.6488, 0.8713, 0.801], ["O", 0.3887, 0.2863, 0.4827], ["O", 0.1819, 0.7408, 0.6975], ["O", 0.7161, 0.7681, 0.4868], ["O", 0.1087, 0.7632, 0.0096], ["O", 0.4605, 0.0067, 0.4921], ["Sn", 0.5994, 0.1357, 0.6349], ["O", 0.7338, 0.5592, 0.6817], ["O", 0.1159, 0.13, 0.9936], ["O", 0.6879, 0.9179, 0.8654], ["Sc", 0.1559, 0.7326, 0.6289], ["O", 0.174, 0.1223, 0.4565], ["O", 0.2613, 0.7332, 0.8987], ["O", 0.9108, 0.2443, 0.5652], ["O", 0.8112, 0.5814, 0.5333], ["O", 0.4926, 0.016, 0.9119], ["Sn", 0.4228, 0.3352, 0.704], ["O", 0.5942, 0.6347, 0.4318], ["O", 0.9634, 0.7413, 0.6378], ["O", 0.2488, 0.9828, 0.9502], ["Sn", 0.4458, 0.0278, 0.8507], ["Sc", 0.6153, 0.7956, 0.6276], ["Sc", 0.6509, 0.6662, 0.5339], ["O", 0.3733, 0.5262, 0.7239], ["Sc", 0.7614, 0.2518, 0.7139], ["O", 0.9428, 0.2862, 0.9632], ["O", 0.9893, 0.0286, 0.4968], ["O", 0.4274, 0.2039, 0.6543], ["Sc", 0.2986, 0.1175, 0.5042], ["O", 0.9809, 0.6613, 0.948], ["O", 0.9253, 0.7985, 0.7419], ["Sn", 0.8646, 0.9534, 0.8819], ["Sn", 0.0988, 0.8656, 0.734], ["O", 0.6635, 0.3936, 0.5685], ["O", 0.5849, 0.2894, 0.7266], ["O", 0.2606, 0.9587, 0.8514], ["O", 0.92, 0.7796, 0.8736], ["O", 0.3737, 0.4248, 0.5809], ["O", 0.8729, 0.4717, 0.6068], ["O", 0.7052, 0.7335, 0.9266], ["O", 0.5363, 0.2798, 0.9448], ["Sn", 0.5274, 0.6413, 0.7369], ["Sc", 0.9456, 0.7279, 0.8102], ["O", 0.5305, 0.819, 0.5522], ["O", 0.974, 0.4493, 0.4905], ["Sn", 0.0744, 0.459, 0.8245], ["Sc", 0.1573, 0.0317, 0.5892], ["Sc", 0.8187, 0.618, 0.9076], ["O", 0.1247, 0.3906, 0.5947], ["O", 0.3386, 0.1682, 0.8688], ["Sc", 0.2021, 0.5161, 0.5568], ["O", 0.1064, 0.6433, 0.4592], ["Sc", 0.8801, 0.6632, 0.6937], ["Sc", 0.8645, 0.9111, 0.628], ["O", 0.1224, 0.8165, 0.7945], ["O", 0.0808, 0.6563, 0.5692], ["Sn", 0.87, 0.0739, 0.5433], ["O", 0.7446, 0.8327, 0.6734], ["O", 0.8131, 0.2408, 0.8791], ["O", 0.5214, 0.9638, 0.6255], ["O", 0.1686, 0.2526, 0.9123], ["Sn", 0.2682, 0.7752, 0.8359], ["O", 0.3832, 0.3106, 0.7701], ["O", 0.245, 0.3522, 0.6829], ["O", 0.983, 0.9775, 0.5823], ["O", 0.6032, 0.6068, 0.9944], ["Sn", 0.1953, 0.0729, 0.8982], ["Sc", 0.8324, 0.3951, 0.531], ["Sn", 0.9793, 0.315, 0.6213], ["O", 0.6937, 0.0823, 0.6907], ["Sc", 0.0358, 0.1327, 0.6995], ["Sn", 0.3552, 0.8158, 0.5356], ["O", 0.4535, 0.7374, 0.6553], ["Sc", 0.7391, 0.5152, 0.8059], ["O", 0.5208, 0.3448, 0.86], ["O", 0.2417, 0.5726, 0.6421], ["O", 0.0213, 0.2822, 0.831], ["Sn", 0.5997, 0.8778, 0.9233], ["Sn", 0.1275, 0.6154, 0.9096], ["O", 0.2398, 0.4657, 0.4978], ["O", 0.7288, 0.024, 0.5103], ["Sc", 0.7998, 0.9638, 0.722], ["O", 0.012, 0.5441, 0.6935], ["O", 0.7509, 0.9874, 0.946], ["O", 0.3644, 0.372, 0.9854], ["O", 0.7404, 0.0368, 0.5977], ["O", 0.7608, 0.2821, 0.4888], ["Sc", 0.8684, 0.1889, 0.8109], ["O", 0.3169, 0.6733, 0.5732], ["Sn", 0.9058, 0.6478, 0.5826]]}, "definitions": "The barrier for holes is the channel's valence edge less the insulator's, and that for electrons is the insulator's conduction edge less the channel's. By our own rule, the glass's valence edge passes over one filled level for every 20 anions, which in oxides usually puts it 0.2 to 0.7 eV under the highest, and with nitrogen can put it further. Its conduction edge passes over up to as many empty levels that are spread over fewer than ten atoms.", "notes_on_the_results": {"why_null": "Most of this design's stacks have no gap, so charge can cross their interfaces and pin the line-up. The mean barriers are left null, as are those of each stack with no gap."}, "run_times": ["r²SCAN and HSE06 on the channel's crystal in our DFT code (8 atoms): 26 s on 16 vCPUs (Intel Xeon).", "melt, quench and vibrations of the glass with PET-MAD, 6 runs (110 atoms): 2,367 to 4,949 s each on 4 vCPUs (AMD EPYC).", "r²SCAN relaxation of the glass in our DFT code, 6 runs (110 atoms): 185 to 1,303 s each on 16 vCPUs (AMD EPYC, Intel Xeon).", "levels of the glass in our DFT code, once with HSE06 and twice with dielectric-dependent PBE0, 6 runs (110 atoms): 324 to 819 s each on 16 vCPUs (AMD EPYC, Intel Xeon).", "melt and quench of the insulator on the channel with PET-MAD, 10 runs (225 atoms): 967 to 1,393 s each on 16 vCPUs (AMD EPYC).", "r²SCAN relaxation of the stack in our DFT code, 10 runs (225 atoms): 146 to 430 s each on 16 vCPUs (AMD EPYC, Intel Xeon)."]}